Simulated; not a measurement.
{"formula": "C2H10CrN2O4", "space_group": "P2_12_12_1", "property": "Bader charges", "method": {"name": "r²SCAN+U+rVV10 (U = 1 eV on Cr), with Bader's analysis of the density", "program": "our DFT code", "known_error": "In our tests on over 100 crystals, our DFT code's and VASP's mean charges of an element differed by 0.01 e in the median, and by about 0.3 e at most, in perchlorates, where our DFT code's match a calculation with all the electrons."}, "notes": ["Sites are numbered by element in the order of the structure's list, and are given only where an element's atoms differ by 0.05 e or more.", "A Bader charge is not an oxidation state: in a salt it's usually smaller, and in an alloy it also counts how the atoms share the space.", "Our own script averages the atoms' charges, and gives any maximum of the density on a bond between two like atoms of a non-metal or metalloid to those atoms.", "The remaining notes are on the crystal's structure and ground state.", "In our tests on oxides, the gap in r²SCAN with a U missed measured ones by 0.5 eV on average, and was about as often too wide as too narrow."], "structure": {"cell": {"a": 6.472, "b": 8.748, "c": 11.824}, "sites": [["N", "4a", 0.0334, 0.1495, 0.3088], ["N", "4a", 0.0505, 0.1145, 0.9106], ["H", "4a", 0.059, 0.661, 0.1197], ["H", "4a", 0.0361, 0.6187, 0.5152], ["H", "4a", 0.059, 0.6443, 0.2634], ["H", "4a", 0.0493, 0.6277, 0.6579], ["H", "4a", 0.0523, 0.9184, 0.3518], ["H", "4a", 0.0583, 0.8822, 0.8671], ["H", "4a", 0.1315, 0.2438, 0.2993], ["H", "4a", 0.1521, 0.2066, 0.9117], ["H", "4a", 0.2107, 0.9758, 0.2353], ["H", "4a", 0.2195, 0.9341, 0.9823], ["Cr", "4a", 0.1609, 0.5108, 0.8923], ["C", "4a", 0.1552, 0.0069, 0.3194], ["C", "4a", 0.1646, 0.9686, 0.8992], ["O", "4a", 0.0713, 0.9448, 0.6041], ["O", "4a", 0.1767, 0.639, 0.3937], ["O", "4a", 0.202, 0.6096, 0.775], ["O", "4a", 0.2092, 0.6179, 0.0016]], "relaxed_in": "r²SCAN+U+rVV10 (U = 1 eV on Cr)", "starting_structure": "a measured one from the Crystallography Open Database"}, "values": {"mean_charges_e": {"N": -1.18, "H": 0.34, "Cr": 2.18, "C": 0.31, "O": -0.95}, "charges_of_unlike_sites_e": {"H1": 0.51, "H2": 0.52, "H3": 0.51, "H4": 0.52, "H5": 0.06, "H6": 0.07, "H7": 0.51, "H8": 0.5, "H9": 0.09, "H10": 0.1, "O1": -0.87, "O2": -1.04, "O3": -0.99, "O4": -0.92}, "mean_basin_volumes_Å3": {"N": 13.4, "H": 3.8, "Cr": 7.4, "C": 7.7, "O": 18.4}}, "ground_state": {"method": "r²SCAN+U+rVV10", "program": "our DFT code", "energy_above_hull_meV_per_atom": 198, "magnetic_order": "none"}, "notes_on_the_results": {"notes": ["The basins leave out 3% of the cell, where the density is under 0.001 electrons per bohr³.", "The remaining notes are on the crystal's structure and ground state.", "Its volume ends 5% smaller than in the measured structure from which it began. The calculation leaves out thermal and zero-point expansion."]}, "run_times": {"this_property": ["Our DFT code, r²SCAN+U+rVV10 single point with Bader charges (76 atoms, 72 k-points): 68 s on 16 vCPUs (AMD EPYC)."]}}